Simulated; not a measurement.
{"formula": "V13Cr3", "space_group": "Amm2", "property": "orbital make-up of the electronic states", "method": {"name": "r²SCAN, with Löwdin's projections of the states", "program": "our DFT code", "known_error": "In our tests on 61 crystals, our DFT code and VASP agreed within 0.05 eV on a centre and 1 point on a share nine times in ten, but another choice of orbitals often changes a share by 10 to 60% of itself, and typically moves a centre by 0.1 eV, or by 0.3 for an early metal's d and 0.7 for a metal's p."}, "notes": ["Our DFT code projects the states on free atoms' orbitals, made orthogonal by Löwdin's method, and our own script averages over energy, so counts and shares are approximate.", "A shell's centre is the mean energy of the middle 80% of its filled states, over all its element's atoms, and its marks are the means around their 10% and 90% points. Its count includes its share of the bonds, so a formally empty shell has one too.", "Energies are from the Fermi level, and states are counted down to −17 eV. A shell may have gaps between its marks, so its centre is a mean and needn't be a level. Weight in a distant band can pull a mark far out, and the centre too.", "Densities of states are of both spins, and are converged to about 5%, except beside narrow peaks and in dips. Those at the Fermi level are averaged over about 0.1 eV, so beside a steep edge they take in its tail.", "The rest of the states lies in shells that aren't named, such as most elements' outer s, or in no orbital, as between the atoms. Most metals' empty p shells aren't projected on, so their neighbours' counts and shares take in part of that weight.", "The remaining notes are on the crystal's structure and ground state.", "r²SCAN puts the magnetic metals Cr, Fe and Co too low in energy beside many of their compounds, so one that has been made can seem unstable, most of all where that element is among its competing phases.", "r²SCAN can give a metal moments that are too large, or that the real one lacks, and can choose the wrong order."], "values": {"filled_shells": {"V 3d": {"electrons_per_atom": 4.0, "centre_eV": -1.43, "lower_mark_eV": -3.0, "upper_mark_eV": -0.3}, "Cr 3d": {"electrons_per_atom": 5.2, "centre_eV": -1.8, "lower_mark_eV": -3.1, "upper_mark_eV": -0.5}}, "states_at_the_fermi_level_per_eV_per_atom": 1.13, "mean_states_per_eV_per_atom_in_ranges_from_the_fermi_level": {"−1.5 to 0 eV": 1.68, "−0.3 to 0 eV": 1.37, "0 to 0.3 eV": 1.01, "0 to 1.5 eV": 0.72}, "shares_at_the_fermi_level_percent": {"V 3d": 73, "Cr 3d": 12, "the rest": 15}, "states_at_the_fermi_level_per_eV_per_atom_of_its_element": {"V 3d": 1.02, "Cr 3d": 0.71}}, "structure": {"cell": {"a": 5.923, "b": 8.436, "c": 8.389}, "sites": [["V", "2a", 0, 0, 0.0003], ["V", "2a", 0, 0, 0.4947], ["V", "2b", 0.5, 0, 0], ["V", "4c", 0.2518, 0, 0.7442], ["V", "4d", 0, 0.2489, 0.2464], ["V", "4e", 0.5, 0.2485, 0.2464], ["V", "8f", 0.251, 0.2497, 0.4971], ["Cr", "2b", 0.5, 0, 0.4932], ["Cr", "4c", 0.2512, 0, 0.249]], "relaxed_in": "r²SCAN", "starting_structure": "a calculated one from the Alexandria database"}, "ground_state": {"method": "r²SCAN", "program": "our DFT code", "energy_above_hull_meV_per_atom": 14, "magnetic_order": "antiferromagnetic"}, "notes_on_the_results": {"notes": ["Within 1.5 eV of the Fermi level the density of states, per eV and atom and averaged over about 0.1 eV, is highest (2.00) at −0.55 eV. It stays above half of that from −1.68 to +0.18 eV, which reaches beyond those 1.5 eV. Within 1.5 eV of the Fermi level it is lowest (0.51) at +0.85 eV."]}, "run_times": {"this_property": ["Our DFT code, r²SCAN single point with density of states (32 atoms, 150 k-points, 704-point k-mesh for the density of states, spin-polarised): 21 min on 16 vCPUs (AMD EPYC)."]}}